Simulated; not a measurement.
{"formula": "Au4Ga2Sn", "space_group": "R-3m", "property": "Mössbauer parameters", "of": {"nucleus": "197Au"}, "method": {"name": "r²SCAN", "program": "dft", "known_error": "Those of linear gold(I) were 11 to 38% too small, and those of square-planar gold(III) up to 1.9 mm/s off, most of all where the measured one is near zero."}, "notes": ["Spin–orbit coupling is left out, which can move the gradients at and beside Au and Sn. In our tests it moved some heavy elements' by next to nothing, and Bi's in Bi₂Se₃ by over half.", "The line was fitted to shifts from −1.47 to +2.45 mm/s, so one outside that range may be further off."], "structure": {"cell": {"a": 4.241, "c": 27.56}, "sites": [["Au", "6c", 0, 0, 0.1061], ["Au", "6c", 0, 0, 0.3861], ["Ga", "6c", 0, 0, 0.201], ["Sn", "3a", 0, 0, 0]], "relaxed_in": "r²SCAN", "starting_structure": "a calculated one from the Alexandria database"}, "values": {"sites": {"Au1": {"isomer_shift_mm_per_s": null, "quadrupole_splitting_mm_per_s": null}, "Au2": {"isomer_shift_mm_per_s": null, "quadrupole_splitting_mm_per_s": 0.48, "Vzz_1e21_V_per_m2": 4.51, "asymmetry": 0, "Vzz_axis": "along c"}}}, "ground_state": {"method": "r²SCAN", "program": "dft", "energy_above_hull_meV_per_atom": 62, "magnetic_order": "none"}, "notes_on_the_results": {"notes": ["The parameters are for atoms at rest. Velocities are for the γ ray of 77.3 keV. The splitting has the sign of eQVzz, for the ground level's tabulated quadrupole moment Q of +547 mb (Stone, IAEA, INDC(NDS)-0833, 2021). A site's number counts its element's sites in the structure's order.", "At Au1 the isomer shift comes out as +3.95 mm/s.", "At Au1 the calculation gives a quadrupole splitting of +0.01 mm/s, from Vzz = +0.082 along c (towards a neighbouring Ga) and η = 0 (a coarser mesh of k-points changes it by 0.02 mm/s), with Vzz in 10²¹ V/m². The mesh changes the quadrupole splitting by more than its size, so it isn't given as a value.", "At Au2 the isomer shift comes out as +2.35 mm/s.", "By Löwdin's projections in the DFT code, Au1's d orbitals hold 9.57 electrons, and dxy + dx²−y² − (dxz + dyz)/2 − dz² is +0.01, with z along the axis of Vzz; Au2's d orbitals hold 9.69 electrons, and dxy + dx²−y² − (dxz + dyz)/2 − dz² is +0.01, with z along the axis of Vzz. These counts move charge from anions to cations, so they compare only between sites with like neighbours, and to about 0.03 electron. A positive imbalance makes Vzz more positive, but uneven p orbitals, which aren't counted, often outweigh it.", "The isomer shift is against a source in Pt, from the density at the nucleus by a straight line that is fitted to the measured shifts of 12 sites. It misses those by nearly a fifth of their range, so the shift isn't given as a value."]}, "run_times": {"this_property": ["r²SCAN single point with electric field gradients (7 atoms, 3,267 k-points): 1.9 min on 4 vCPUs (Intel Xeon).", "r²SCAN single point with electric field gradients on a coarser k-mesh as a check (7 atoms, 1,350 k-points): 29 s on 4 vCPUs (Intel Xeon).", "r²SCAN single point (7 atoms, 722 k-points): 13 s on 4 vCPUs (AMD EPYC).", "Together these used 11 vCPU-minutes."]}}